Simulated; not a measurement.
{"material": "P-31m Ta₂N(0001) on P6/mmm TaB₂(0001)", "family": "joints between two conductors", "design": {"substrate": "TaB2", "film": "Ta2N", "fit": 1}, "method": "One abrupt interface between two stoichiometric slabs in vacuum, at 0 K, with the film strained to the substrate. Indices are on the axes of each space group's standard setting. Each crystal was relaxed beforehand in r²SCAN+rVV10 in VASP. The learned potential PET-MAD ranked its faces and endings, and with D3 chose the arrangement, and but for magnetic metals and some other magnets set the film's thinning and inner displacements and each slab's far face, which DFT holds as they are. r²SCAN+rVV10 in our DFT code (PAW, 480 eV, dipole correction) relaxed up to 6 Å on each side of the interface, and the same atoms of each slab alone, for up to three pairs of endings. The values are those of the pair with the highest work of separation less the cost of its two cuts, which is the potential's less what the bare slabs gain in DFT.", "check_against_measurements": {"summary": "The works were compared with published values for 30 pairs. The 6 pairs of solid elements, whose values rest on estimated surface energies, were 0.27 J/m² off (root mean square), but the 24 of a metal on a carbide, nitride or boride, mostly measured as liquid drops and then raised by 28% (the median by which the solid metals' calculated surface energies exceed their liquids' measured surface tensions), were 1.3 J/m² too high on average, and their differences hardly beat predicting none (1.15 against 1.26 J/m²). The work functions of 41 faces, nearly all of elements, were 0.31 eV off, and 0.11 eV too low on average. Works between other compounds, and the distance, are unchecked. About a fifth of the library was added after this comparison: most of its magnets, ordered alloys and semimetals, every crystal of over 24 atoms, and those with Pr, Nd or a noble gas.", "properties": {"work of separation": {"bar": "missed, with an error in a change of 1.18 J/m², against a bar of 0.45 and 1.44 for predicting no change", "least_change_taken_as_resolved": "1.45 J/m²"}, "contact potential": {"bar": "missed, with an error in a change of 0.41 eV, against a bar of 0.30 and 0.82 for predicting no change", "least_change_taken_as_resolved": "0.45 eV"}}}, "warnings": ["Nothing tests how far the two crystals would react in time, or whether this interface could be grown. Other faces, endings or oxygen contents can give very different values."], "substrate": {"formula": "TaB2", "space_group": "P6/mmm", "lattice_lengths_A": [3.082, 3.082, 3.31], "face": "(0001)", "cells_in_the_ending": 1, "outer_planes_before_relaxing": "B₂, Ta at 1.7 Å", "on_the_relaxed_bare_face": "each element's outermost atom lies at a depth of 0.0 Å for B and 1.7 Å for Ta", "bare_work_function_eV": 6.32}, "film": {"formula": "Ta2N", "space_group": "P-31m", "lattice_lengths_A": [5.279, 5.279, 4.923], "face": "(0001)", "cells_in_the_ending": 1, "outer_planes_before_relaxing": "Ta₃, N at 1.2 Å, Ta₃ at 2.4 Å", "on_the_relaxed_bare_face": "each element's outermost atom lies at a depth of 0.0 Å for Ta and 1.1 Å for N", "note": "The lattice lengths are the unstrained crystal's, and the bare levels the strained film's.", "bare_work_function_eV": 4.89}, "fit": "1 cell of Ta₂N(0001) on 3 of TaB₂(0001), with [2-1-10] along [1-100], in 24.7 Å² and 63 atoms; the film is strained by +1.1% and +1.1% in the plane and −1.1% along its normal", "values": {"work_of_separation_J_per_m2": 7.47, "shortest_distance_across_A": 2.37, "contact_potential_eV": -1.44}, "standard_errors": {}, "definitions": {"work_of_separation_J_per_m2": "The energy to part the interface into two relaxed slabs, with the film still strained.", "shortest_distance_across_A": "The shortest distance between an atom of the substrate and one of the film.", "contact_potential_eV": "The film's work function less the substrate's, on the bare faces that join."}, "search": ["the learned potential PET-MAD, with D3's dispersion, relaxed 48 placings of 6 pairs of endings, and has a work of separation of 8.31 J/m² for this one", "TaB₂ ends, before relaxing and in one cell of its face, in B₂, Ta at 1.7 Å", "Ta₂N ends, before relaxing and in one cell of its face, in Ta₃, N at 1.2 Å, Ta₃ at 2.4 Å"], "other_endings": [], "bonding": "shortest distance across 2.37 Å (Ta–B, the film's atom first); contacts within 1.17 times their covalent radii and 0.7 Å of both atoms' shortest: Ta–B 72.9 per nm² at 2.37–2.42 Å", "structure": {"cell_A": [[0.0, 5.338, 0.0], [-4.623, -2.669, 0.0], [0.0, 0.0, 40.32]], "symbols": "Ta B B Ta B B Ta B B Ta B B Ta B B Ta B B Ta B B Ta B B Ta B B Ta B B Ta B B Ta B B N N Ta Ta Ta N Ta Ta Ta N N Ta Ta Ta N Ta Ta Ta N N Ta Ta Ta N Ta Ta Ta", "substrate_atoms": 36, "positions_from_the_learned_potential_A": [[-3.08, -0.0, 7.11], [-3.08, 1.78, 8.66], [-1.54, 0.89, 8.66], [-3.08, -0.0, 10.33], [-3.08, 1.78, 11.98], [-1.54, 0.89, 11.98], [-3.08, -0.0, 13.64], [-3.08, 1.78, 15.29], [-1.54, 0.89, 15.29], [-3.08, 0.0, 16.94], [-3.08, 1.78, 18.59], [-1.54, 0.89, 18.57], [-0.0, -0.0, 7.11], [-0.0, 1.78, 8.66], [-3.08, -1.78, 8.66], [-4.62, 2.67, 10.33], [0.0, 1.78, 11.98], [-3.08, -1.78, 11.98], [0.0, 0.0, 13.64], [-0.0, 1.78, 15.29], [-3.08, -1.78, 15.29], [-4.62, 2.67, 16.94], [-4.62, -0.89, 18.59], [-3.08, -1.78, 18.57], [-1.54, 2.67, 7.11], [-1.54, 4.45, 8.66], [-0.0, 3.56, 8.66], [-1.54, 2.67, 10.33], [-1.54, 4.45, 11.98], [0.0, 3.56, 11.98], [-1.54, 2.67, 13.64], [-1.54, -0.89, 15.29], [-0.0, 3.56, 15.29], [-1.54, 2.67, 16.94], [-1.54, -0.89, 18.54], [-0.0, 3.56, 18.57], [-3.08, 1.79, 33.21], [-0.0, 1.78, 33.21], [-4.58, 0.87, 32.3], [-1.54, 0.94, 32.29], [-3.12, -1.8, 32.3], [-1.54, -0.89, 31.09], [-3.08, -0.0, 29.91], [-1.54, 2.67, 29.91], [-4.62, 2.67, 29.91], [-3.08, 1.78, 28.69], [-0.0, 1.78, 28.69], [-0.0, 3.56, 27.45], [-1.54, 0.89, 27.45], [-3.09, -1.78, 27.45], [-1.54, 4.45, 26.25], [-3.09, 0.0, 25.05], [-1.54, 2.67, 25.05], [-0.0, 5.34, 25.05], [-3.08, 1.78, 23.83], [-0.0, 1.78, 23.83], [-0.0, 3.56, 22.6], [-1.54, 0.89, 22.6], [-3.08, 3.56, 22.6], [-1.54, -0.89, 21.46], [-3.07, -0.01, 20.14], [-1.54, 2.69, 20.14], [-0.01, 5.33, 20.14]], "relaxed_positions_A": [[-3.08, -0.0, 7.11], [-3.08, 1.78, 8.66], [-1.54, 0.89, 8.66], [-3.08, -0.0, 10.33], [-3.08, 1.78, 11.98], [-1.54, 0.89, 11.98], [-3.08, 0.0, 13.64], [-3.09, 1.78, 15.29], [-1.54, 0.89, 15.29], [-3.09, 0.01, 16.92], [-3.09, 1.78, 18.62], [-1.54, 0.88, 18.58], [-0.0, -0.0, 7.11], [-0.0, 1.78, 8.66], [-3.08, -1.78, 8.66], [-4.62, 2.67, 10.33], [0.0, 1.78, 11.98], [-3.08, -1.78, 11.98], [0.0, 0.0, 13.64], [-0.0, 1.78, 15.29], [-3.08, -1.78, 15.29], [-4.62, 2.67, 16.92], [-4.63, -0.89, 18.62], [-3.07, -1.77, 18.58], [-1.54, 2.67, 7.11], [-1.54, 4.45, 8.66], [-0.0, 3.56, 8.66], [-1.54, 2.67, 10.33], [-1.54, 4.45, 11.98], [0.0, 3.56, 11.98], [-1.54, 2.67, 13.64], [-1.54, -0.89, 15.28], [-0.0, 3.56, 15.29], [-1.54, 2.66, 16.92], [-1.55, -0.89, 18.54], [-0.01, 3.57, 18.58], [-3.07, 1.78, 33.23], [0.01, 1.78, 33.23], [-4.57, 0.87, 32.32], [-1.54, 0.94, 32.31], [-3.11, -1.8, 32.31], [-1.53, -0.89, 31.11], [-3.08, -0.01, 29.93], [-1.54, 2.66, 29.93], [-4.61, 2.67, 29.93], [-3.08, 1.78, 28.71], [0.01, 1.78, 28.71], [0.01, 3.55, 27.47], [-1.53, 0.89, 27.47], [-3.08, -1.78, 27.47], [-1.53, 4.44, 26.27], [-3.08, -0.0, 25.07], [-1.53, 2.67, 25.07], [0.0, 5.33, 25.07], [-3.08, 1.78, 23.84], [0.01, 1.78, 23.84], [0.01, 3.55, 22.6], [-1.53, 0.89, 22.61], [-3.08, 3.55, 22.6], [-1.54, -0.89, 21.47], [-3.07, -0.01, 20.19], [-1.54, 2.69, 20.18], [-0.02, 5.33, 20.18]], "largest_force_eV_per_A": 0.029}, "run_times": ["structure search with the learned potential PET-MAD and D3 (63 atoms): 130 s on 16 vCPUs (AMD EPYC).", "r²SCAN+rVV10 relaxation of a slab in our DFT code, 3 runs (27 to 63 atoms): 66 to 181 s each on 16 vCPUs (Intel Xeon).", "r²SCAN+rVV10 single point of a slab in our DFT code, 3 runs (27 to 63 atoms): 31 to 139 s each on 16 vCPUs (AMD EPYC, Intel Xeon)."]}